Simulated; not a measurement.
{"formula": "Fe2Rh2Pt5", "space_group": "Fmmm", "property": "magnetic ground state among collinear orders", "method": {"name": "r²SCAN", "program": "dft", "known_error": "On metals of V to Ni other than oxides and halides in our tests, it told rightly whether a magnet has a net moment or is an antiferromagnet in 82 of 96, made strong magnets' net moments 14% too large on average, and gave moments to 13 of 22 that have no magnetic order. Its competing phases and elements may have used any of our builds. Put on one zero, their energies agreed within 0.13 meV per atom in nine of ten, but about one magnetic run in fifty ended in another state."}, "notes": ["The moments are spins alone, and a site's is that within a sphere whose radius is about 0.4 of its atom's shortest bond.", "A label such as Pt1 counts that element's sites, in the structure's order.", "The values with spin–orbit coupling rest on a further run, with no atom moved and the spins started along c. All the others leave it out.", "Moments that are too large can reverse the polarisation's sign, as they do in iron.", "r²SCAN puts the magnetic metals Cr, Fe and Co too low in energy beside many of their compounds, so one that has been made can seem unstable, most of all where that element is among its competing phases.", "In our tests r²SCAN made most magnetic metals' net moments too large, a few by over half. A weak moment can be several times too large, and even a large one may not be real."], "caution": "Some of these results are doubtful; see the notes after them.", "structure": {"cell": {"a": 3.904, "b": 11.352, "c": 11.727}, "sites": [["Fe", "8i", 0, 0, 0.341], ["Rh", "8h", 0, 0.3337, 0], ["Pt", "4a", 0, 0, 0], ["Pt", "16m", 0, 0.159, 0.1687]], "relaxed_in": "r²SCAN", "starting_structure": "a calculated one from the Alexandria database"}, "values": {"magnetic_order": "ferromagnetic", "kind_of_order_is_decided_in_this_method": true, "net_moment_μB_per_formula_unit": 9.83, "magnetisation_T": 0.88, "site_moments_μB": {"Fe": 3.47, "Rh": 0.68, "Pt1": 0.36, "Pt2": 0.36}, "spin_polarisation_at_fermi_level_percent": -11, "with_spin_orbit": {"sizes_of_spin_moments_μB": {"Fe": 3.45, "Rh": 0.55, "Pt": 0.31}, "net_spin_moment_μB_per_formula_unit": 9.23}, "without_it_on_the_same_k_points": {"sizes_of_spin_moments_μB": {"Fe": 3.47, "Rh": 0.56, "Pt": 0.32}, "net_spin_moment_μB_per_formula_unit": 9.32}, "list_of_orders": [{"order": "parallel spins", "energy_meV_per_magnetic_atom": 0}, {"order": "spins opposed in none of the Fe–Fe pairs at 2.89 Å, none at 3.73 Å and half at 6.01 Å", "energy_meV_per_magnetic_atom": 9.3}, {"order": "spins opposed in none of the Fe–Fe pairs at 2.89 Å, all at 3.73 Å and none at 6.01 Å", "energy_meV_per_magnetic_atom": 19.8}, {"order": "spins opposed in none of the Fe–Fe pairs at 2.89 Å, none at 3.73 Å and all at 6.01 Å", "energy_meV_per_magnetic_atom": 24}, {"order": "spins opposed in all of the Fe–Fe pairs at 2.89 Å, all at 3.73 Å and all at 6.01 Å", "energy_meV_per_magnetic_atom": 43}]}, "ground_state": {"method": "r²SCAN", "program": "dft", "energy_above_hull_meV_per_atom": 27}, "notes_on_the_results": {"notes": ["By their coarse meshes of k-points, the list's energies can be several meV off.", "The polarisation is averaged over about 0.1 eV, and is negative since it favours the minority spin.", "This is the lowest state found from 13 collinear starts. The list's distances and energies, per Fe, are from rougher runs with fewer k-points, on the structure relaxed from parallel spins. With the two compared states relaxed and with the full k-points, the best other state of short period (spins opposed in none of the pairs at 2.89 Å, all at 3.73 Å and none at 6.01 Å) lies 22 meV per Fe higher. An order that turns over less often, as with two layers up and two down, or unevenly, as with one spin in four, lies closer to parallel spins, at +12.2 meV per Fe with the full k-points, but isn't counted as the best other state. The list leaves out further states, from +51 up."]}}